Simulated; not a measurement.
{"formula": "MgNbO3F", "space_group": "C2/m", "property": "orbital make-up of the electronic states", "method": {"name": "r²SCAN, with Löwdin's projections of the states", "program": "our DFT code", "known_error": "In our tests on 61 crystals, our DFT code and VASP agreed within 0.05 eV on a centre and 1 point on a share nine times in ten, but another choice of orbitals often changes a share by 10 to 60% of itself, and typically moves a centre by 0.1 eV, or by 0.3 for an early metal's d and 0.7 for a metal's p."}, "notes": ["Our DFT code projects the states on free atoms' orbitals, made orthogonal by Löwdin's method, and our own script averages over energy, so counts and shares are approximate.", "A shell's centre is the mean energy of the middle 80% of its filled states, over all its element's atoms, and its marks are the means around their 10% and 90% points. Its count includes its share of the bonds, so a formally empty shell has one too.", "What a shell has below the lowest energy that is counted, as in the 2s bands of N, O and F, is left out, so its count can be short.", "Energies are from the valence-band top, and states are counted down to −12 eV. A shell may have gaps between its marks, so its centre is a mean and needn't be a level. Weight in a distant band can pull a mark far out, and the centre too.", "The shares of the highest filled and the lowest empty state are means over any states that are degenerate with them. Those within 0.3 eV can differ, since a flatter band nearby can outweigh that state.", "The rest of the states lies in shells that aren't named, such as most elements' outer s, or in no orbital, as between the atoms. Most metals' empty p shells aren't projected on, so their neighbours' counts and shares take in part of that weight.", "The remaining notes are on the crystal's structure and ground state.", "In a wide-gap oxide of Ti, V, Nb, Ta, Mo or W, the gap in r²SCAN is typically 0 to 15% below the measured edge of absorption, by our tests."], "structure": {"cell": {"a": 12.917, "b": 3.803, "c": 6.692, "beta": 106.01}, "sites": [["Mg", "4i", 0.0975, 0, 0.1972], ["Nb", "4i", 0.1844, 0, 0.7802], ["O", "4i", 0.063, 0, 0.8691], ["O", "4i", 0.1375, 0, 0.5074], ["O", "4i", 0.2661, 0, 0.1528], ["F", "4i", 0.3601, 0, 0.7989]], "relaxed_in": "r²SCAN", "starting_structure": "a calculated one from the Open Quantum Materials Database"}, "values": {"filled_shells": {"Nb 4d": {"electrons_per_atom": 2.6, "centre_eV": -2.74, "lower_mark_eV": -4.4, "upper_mark_eV": -1.0}, "O 2p": {"electrons_per_atom": 4.9, "centre_eV": -1.5, "lower_mark_eV": -3.8, "upper_mark_eV": -0.2}, "F 2p": {"electrons_per_atom": 5.8, "centre_eV": -3.38, "lower_mark_eV": -4.6, "upper_mark_eV": -1.6}}, "shares_within_0.3_eV_of_the_valence_band_top_percent": {"O 2p": 95, "F 2p": 2, "Nb 4d": 1, "the rest": 2}, "shares_within_0.3_eV_of_the_conduction_band_bottom_percent": {"Nb 4d": 72, "O 2p": 20, "F 2p": 1, "the rest": 8}, "shares_of_the_highest_filled_state_percent": {"O 2p": 96, "F 2p": 1, "Nb 4d": 1, "the rest": 2}, "shares_of_the_lowest_empty_state_percent": {"Nb 4d": 72, "O 2p": 16, "F 2p": 1, "the rest": 11}}, "ground_state": {"method": "r²SCAN", "program": "our DFT code", "energy_above_hull_meV_per_atom": 49, "magnetic_order": "none"}, "notes_on_the_results": {"notes": ["The remaining notes are on the crystal's structure and ground state.", "The crystal's relaxation began in space group P-1 with 12 atoms in the primitive cell, and ended within 0.03 Å of the higher symmetry of space group C2/m."]}, "run_times": {"this_property": ["Our DFT code, r²SCAN single point with density of states (12 atoms, 112 k-points, 1,215-point k-mesh for the density of states): 48 s on 16 vCPUs (AMD EPYC)."]}}